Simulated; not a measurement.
{"formula": "TiSi2", "space_group": "P6_222", "property": "surface energy and work function", "of": {"face": "(1 0 -1 1)", "termination": "half a plane of Si, with Si at 0.59 Å beneath it as cut"}, "method": {"name": "r²SCAN on a slab", "program": "dft", "known_error": "In our r²SCAN tests, work functions were 0.2 eV too low on average and up to 0.7 (37 faces of 16 crystals), and five elements' mean surface energies within 21% of measurement; compounds' are untested."}, "notes": ["The surface stress is rough: in our test on one face of a metal, it went from 0.8 to 1.9 N/m with the mesh and the thickness.", "The cut leaves half of one plane on each side, and a face that ends in a whole plane can have very different values.", "The cut breaks 33.0 Ti–Si (2.58 to 2.76 Å), 16.5 Si–Si (2.55 to 2.76 Å) and 5.5 Ti–Ti (3.21 Å) bonds per nm², for the two new faces together.", "The slab is bare and stoichiometric. A learned potential (PET-OMat) chose its cut and starting positions, from which r²SCAN relaxed it. A reconstruction may have been missed, and no other thickness was tried."], "caution": "Some of these results are doubtful; see the notes after them.", "values": {"surface_energy_J_per_m2": 1.6, "work_function_eV": 4.64, "tensile_surface_stress_averaged_over_directions_N_per_m": 1.4, "outer_atoms_move_out_from_slab_middle_A": {"Si": -0.57}}, "measured": ["Measured on TiSi2 (Fddd): work function 3.95 eV."], "structure": {"cell": {"a": 4.708, "c": 6.555}, "sites": [["Ti", "3c", 0.5, 0, 0], ["Si", "6i", 0.1615, 0.323, 0]], "relaxed_in": "r²SCAN", "starting_structure": "a calculated one from the Materials Cloud three-dimensional crystals database, as copied in the data set Massive Atomic Diversity", "slab": {"atoms": 27, "thickness_A": 10.4, "surface_cell": {"a": 4.71, "b": 8.07, "gamma": 73.0}}}, "ground_state": {"method": "r²SCAN", "program": "dft", "energy_above_hull_meV_per_atom": 38, "magnetic_order": "none"}, "notes_on_the_results": {"notes": ["Relaxing forms new Ti–Si bonds of 2.57 Å in place of severed ones.", "It moves Si atoms by up to 2.1 Å, so the values are of a face that has rearranged, and may no longer end as it was cut.", "Another cut of this face gives 1.92 J/m², as the mean of its two sides.", "The remaining notes are on the crystal's structure and ground state.", "The crystal lies 38 meV per atom above another structure of this formula, one from the Materials Project in space group Cmcm."]}, "run_times": {"this_property": ["The learned potential PET-OMat, first guess at the structure, which DFT may not use (9 atoms): 8 s on 4 vCPUs (Intel Xeon).", "The learned potential PET-OMat, screening and relaxations of candidate slabs, 3 runs (at most 112 atoms): from 23 s (1 face) to 5.4 min (14 faces) on 16 vCPUs, summing to 6.6 min.", "r²SCAN relaxation in a fixed cell, 5 runs (cell with vacuum): from 12 s (18 atoms, 64 k-points, 6 steps) to 53 s (54 atoms, 24 k-points, 7 steps) on 16 vCPUs (AMD EPYC), summing to 3.0 min.", "r²SCAN single point, 6 runs: from 12 s (18 atoms, 144 k-points, cell with vacuum) to 47 s (27 atoms, 84 k-points, cell with vacuum) on 16 vCPUs (AMD EPYC), summing to 3.6 min.", "r²SCAN single point, 3 runs (9 atoms): from 14 s (1,440 k-points) to 99 s (1,596 k-points) on 4 vCPUs (AMD EPYC), summing to 2.7 min.", "Together these used 3.7 vCPU-hours.", "These runs were for 5 cuts of its faces together."]}}